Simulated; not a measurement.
{"formula": "SrCoIO6", "space_group": "P312", "property": "band gap", "method": {"name": "HSE06, without phonons or spin–orbit coupling, but for the values that name the coupling", "program": "dft", "known_error": "In our tests on eight compounds of Cr, Fe, Co or Ni without moments, HSE06's gap was always wider than the measured one, by 0.5 to 2.3 eV, about as much as it lay above plain r²SCAN's."}, "notes": ["If this gap lies between the filled and the empty d levels of Co, HSE06 may overstate it, since in pyrite it sets such levels over 1 eV farther apart than GW does (Zhang and Jiang, 2021, Front. Chem. 9, 747972).", "The change that spin–orbit coupling makes to the gap is from HSE06 made self-consistent with it."], "values": {"band_gap_eV": 4.18, "gap_type": "indirect", "valence_top_at": "K", "conduction_bottom_at": "Γ", "least_direct_gap_eV": 4.35, "least_direct_gap_at": "K", "band_gap_with_spin_orbit_eV": 4.15, "least_direct_gap_with_spin_orbit_eV": 4.3}, "structure": {"cell": {"a": 5.014, "c": 5.453}, "sites": [["Sr", "1a", 0, 0, 0], ["Co", "1d", "1/3", "2/3", 0.5], ["I", "1f", "2/3", "1/3", 0.5], ["O", "6l", 0.376, 0.0017, 0.6944]], "relaxed_in": "r²SCAN", "starting_structure": "a calculated one, made by putting other elements into a structure from the Materials Project or the Crystallography Open Database and relaxing it with the learned potential PET-OMat"}, "ground_state": {"method": "r²SCAN", "program": "dft", "energy_above_hull_meV_per_atom": 0, "band_gap_eV": 2.21, "band_gap_with_spin_orbit_eV": 2.18, "magnetic_order": "none"}, "run_times": {"this_property": ["HSE06 single point with band energies, 2 runs (9 atoms): 24 s (48 k-points, bands at 2 k-points) and 28 s (81 k-points, bands at 5 k-points) on 16 vCPUs (Intel Xeon).", "HSE06+SOC single point with band energies (9 atoms, 48 k-points, bands at 2 k-points): 2.5 min on 16 vCPUs (Intel Xeon).", "Together these used 55 vCPU-minutes."]}}